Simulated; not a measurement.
{"material": "FeB₄ on InAlP₂(001)", "family": "metallic compounds on III–V and II–VI semiconductors", "design": {"semiconductor": "InAlP2", "face": "(001)", "contact": "FeB4"}, "name": "FeB₄ on InAlP₂(001)", "semiconductor": "InAlP2", "semiconductor_face": "(001)", "contact": "FeB4", "contact_structure": "relaxed from COD 1512396", "contact_space_group": "Pnnm", "spin": "none, so any magnetic order is left out", "terminating_element": null, "segregated_element": null, "method": "Periodic cells of alternating semiconductor and contact, each with two interfaces and its own orientation of the contact, which takes the strain. The learned potential PET-MAD chose each cell's endings and arrangement. Our DFT code then relaxed all but the semiconductor's middle in r²SCAN (PAW, 480 eV). A barrier joins r²SCAN's Fermi level to the bulk's HSE06 band edges through the electrostatic potential in that middle, with spin–orbit coupling in the valence edge. It and the interface energy are means of the cell's two interfaces. The interface energy is against the bulk semiconductor and the strained contact, whose strain energy is the learned potential's, at the chemical potentials given, which are in the middle of any range that is left free, and against the pure element for any added atoms. That with no reservoir has each cell at the potentials that favour it least, of those that the two crystals allow with the difference between the two mixed elements held as given. A relaxation has settled once its forces are under 0.12 eV/Å and the next step promises under 0.03 eV, or once they are under 0.35 eV/Å and two steps have gained under 0.03 eV.", "check_against_measurements": {"summary": "This method failed its comparison with measurements on such contacts. Against 47 published barriers of cleanly laid contacts on III–V crystals, nearly all pure metals and two on an antimony-covered face, it was 0.30 eV off (root mean square), and 0.19 eV too low on average. The difference between two contacts on one crystal was 0.22 eV off, which is worse than the 0.17 eV of predicting none, though the difference between two semiconductors under one metal did beat that. These compounds, the ordered alloys and interface energies are unchecked. So these values are this method's, and aren't known to be a real contact's.", "properties": {}}, "notes": ["every interface is clean and at 0 K; the search lets the outer 3 to 4 Å of each crystal mix, which for a reactive metal can take up most or all of the contact, as that may be only 11 Å thick", "the search is short and can miss the lowest arrangement, and the barriers have no image lowering or band bending", "the k-mesh is shifted to leave out the zone's centre, so states at a band's very edge aren't sampled; a negative barrier means that the Fermi level lies in the band, and its size is rough", "VASP supplied the band edges' small steps from the k-mesh to the true extrema, and the spin–orbit shift", "the two mixed elements' chemical potentials differ as the energies of formation of InP and AlP do, or as nearly as the contact allows", "InAlP₂ is an ordered crystal, which stands for the alloy with equal parts"], "caution": "Some of these results are doubtful; see the notes after them.", "electron_barrier_eV": 1.11, "hole_barrier_eV": 1.13, "hse06_band_gap_eV": 2.23, "interface_energy_J_per_m2": 1.77, "interface_energy_with_no_reservoir_J_per_m2": 2.15, "values_are": "means over the cells", "cells_without_a_result": 0, "barrier_standard_error_eV": 0.1, "barrier_standard_error_is": "from the difference between a cell's two interfaces", "chemical_potentials_against_the_elements_eV": {"In": -0.36, "Al": -1.1, "P": -0.36, "Fe": -0.23, "B": -0.06}, "cells": [{"contact_face": "(010)", "contact_strains_percent": [-0.2, -0.6], "area_angstrom2": 80.5, "formula": "Al20B144Fe45In20P46", "electron_barrier_eV": 1.03, "hole_barrier_eV": 1.2, "interface_energy_J_per_m2": 1.91, "rough_electron_barriers_at_the_semiconductors_upper_and_lower_faces_from_the_field_in_its_middle_eV": [0.74, 1.32], "k_mesh": [4, 4, 1], "largest_force_eV_per_angstrom": 0.126, "relaxation_settled": true, "thickest_mixed_layer_angstrom": 0.1, "contact_atoms": 189, "contact_atoms_over_3.6_angstrom_from_the_semiconductors": 128, "structure_from_the_learned_potential": {"lattice_angstrom": [[4.012, 8.024, 0.0], [-8.024, 4.012, 0.0], [-0.18, -0.006, 40.998]], "species": ["B", "B", "B", "B", "B", "B", "Fe", "Fe", "Fe", "Fe", "Fe", "Fe", "B", "B", "B", "B", "B", "B", "B", "B", "B", "B", "B", "B", "B", "B", "B", "B", "B", "B", "B", "B", "B", "B", "B", "B", "Fe", "Fe", "Fe", "Fe", "Fe", "Fe", "Fe", "Fe", "P", "P", "P", "P", "P", "In", "In", "In", "In", "In", "P", "P", "P", "P", "P", "Al", "Al", "Al", "Al", "Al", "P", "P", "P", "P", "P", "In", "In", "In", "In", "In", "P", "P", "P", "P", "P", "Al", "Al", "Al", "Al", "Al", "P", "P", "P", "P", "P", "In", "In", "In", "In", "In", "P", "P", "P", "P", "P", "Al", "Al", "Al", "Al", "Al", "P", "P", "P", "P", "P", "In", "In", "In", "In", "In", "P", "P", "P", "P", "P", "Al", "Al", "Al", "Al", "Al", "P", "P", "P", "Fe", "P", "P", "P", "Fe", "Fe", "Fe", "Fe", "Fe", "Fe", "B", "B", "B", "B", "B", "B", "B", "B", "B", "B", "B", "B", "B", "B", "B", "B", "B", "B", "B", "B", "B", "B", "B", "B", "Fe", "Fe", "Fe", "Fe", "Fe", "Fe", "B", "B", "B", "B", "B", "B", "B", "B", "B", "B", "B", "B", "B", "B", "B", "B", "B", "B", "B", "B", "B", "B", "B", "B", "Fe", "Fe", "Fe", "Fe", "Fe", "Fe", "B", "B", "B", "B", "B", "B", "B", "B", "B", "B", "B", "B", "B", "B", "B", "B", "B", "B", "B", "B", "B", "B", "B", "B", "Fe", "Fe", "Fe", "Fe", "Fe", "Fe", "B", "B", "B", "B", "B", "B", "B", "B", "B", "B", "B", "B", "B", "B", "B", "B", "B", "B", "B", "B", "B", "B", "B", "B", "Fe", "Fe", "Fe", "Fe", "Fe", "Fe", "B", "B", "B", "B", "B", "B", "B", "B", "B", "B", "B", "B", "B", "B", "B", "B", "B", "B"], "cartesian_positions_angstrom": [[-1.942, 3.567, -16.119], [0.688, 8.925, -16.094], [-3.37, 10.953, -16.061], [-4.658, 8.259, -16.048], [-0.69, 6.268, -16.03], [-6.036, 5.604, -16.011], [-1.336, 1.605, -15.416], [1.293, 6.879, -15.367], [-4.032, 6.248, -15.338], [0.014, 4.299, -15.358], [-2.662, 8.964, -15.339], [-5.353, 3.584, -15.303], [3.262, 7.609, -14.704], [0.648, 2.293, -14.657], [-2.085, 6.961, -14.62], [-0.689, 9.625, -14.607], [-3.462, 4.311, -14.514], [1.967, 4.932, -14.558], [0.975, 8.768, -14.466], [-1.745, 3.483, -14.464], [-4.373, 8.111, -14.39], [-3.075, 10.824, -14.402], [-5.731, 5.439, -14.322], [-0.444, 6.142, -14.317], [-0.398, 1.121, -13.68], [2.204, 6.448, -13.579], [-3.162, 5.823, -13.498], [0.908, 3.844, -13.523], [-1.729, 8.53, -13.502], [-2.054, 1.951, -13.544], [-3.42, 9.369, -13.446], [-4.453, 3.095, -13.43], [0.578, 7.284, -13.449], [-4.739, 6.608, -13.408], [-0.726, 4.641, -13.44], [-6.17, 3.981, -13.351], [-4.139, 11.24, -12.865], [0.133, 9.161, -12.808], [-2.525, 3.947, -12.784], [-1.472, 6.66, -12.739], [-6.669, 6.039, -12.747], [-5.175, 8.526, -12.732], [-1.913, 10.448, -11.99], [-1.122, 1.425, -11.887], [1.76, 7.462, -11.857], [-0.211, 3.577, -11.822], [-2.887, 8.35, -11.789], [-3.895, 2.92, -11.45], [-6.986, 4.318, -11.344], [-1.888, 5.955, -10.241], [1.946, 5.531, -10.062], [-5.944, 6.474, -10.058], [-2.089, 10.079, -9.532], [-2.01, 1.871, -9.551], [-3.914, 6.016, -8.518], [-0.008, 5.989, -8.403], [-4.206, 10.054, -8.254], [0.149, 2.09, -8.22], [-0.022, 9.993, -8.075], [-4.012, 7.989, -7.058], [-4.001, 4.102, -7.011], [0.006, 4.072, -6.975], [0.008, 0.045, -6.983], [-0.007, 7.914, -6.956], [-6.002, 4.02, -5.704], [2.03, 4.008, -5.699], [2.013, 8.022, -5.685], [-2.008, 4.033, -5.696], [-2.032, 7.999, -5.706], [-2.006, 10.03, -4.14], [-6.018, 6.018, -4.14], [2.006, 6.018, -4.14], [-2.006, 2.006, -4.14], [-2.006, 6.018, -4.14], [0.0, 10.03, -2.588], [-4.012, 6.018, -2.588], [-4.012, 10.03, -2.588], [0.0, 2.006, -2.588], [0.0, 6.018, -2.588], [-4.012, 4.012, -1.294], [-4.012, 8.024, -1.294], [0.0, 0.0, -1.294], [0.0, 4.012, -1.294], [0.0, 8.024, -1.294], [-6.018, 4.012, 0.0], [2.006, 4.012, 0.0], [2.006, 8.024, 0.0], [-2.006, 4.012, 0.0], [-2.006, 8.024, 0.0], [-2.006, 10.03, 1.552], [-6.018, 6.018, 1.552], [2.006, 6.018, 1.552], [-2.006, 2.006, 1.552], [-2.006, 6.018, 1.552], [0.0, 10.03, 3.104], [-4.012, 6.018, 3.104], [-4.012, 10.03, 3.104], [0.0, 2.006, 3.104], [0.0, 6.018, 3.104], [-4.012, 4.012, 4.398], [-4.012, 8.024, 4.398], [0.0, 0.0, 4.398], [0.0, 4.012, 4.398], [0.0, 8.024, 4.398], [-6.0, 3.996, 5.712], [2.01, 3.954, 5.724], [2.004, 8.032, 5.632], [-2.014, 4.052, 5.714], [-2.016, 8.015, 5.706], [2.013, 6.036, 7.157], [-2.055, 1.997, 7.174], [-1.948, 10.011, 7.27], [-2.057, 6.046, 7.318], [-5.977, 5.956, 7.334], [0.033, 6.161, 8.707], [-0.086, 1.844, 8.74], [-4.016, 10.058, 8.726], [-3.953, 1.994, 8.835], [-4.026, 6.026, 9.028], [0.128, 4.008, 9.657], [3.934, 7.922, 10.206], [-4.024, 8.245, 10.251], [-3.868, 3.919, 10.309], [0.322, 8.078, 10.328], [-6.298, 7.338, 11.186], [-1.934, 8.378, 11.316], [2.09, 6.642, 11.355], [-4.499, 6.146, 11.494], [-0.957, 4.772, 11.601], [-5.997, 3.949, 11.618], [-2.255, 1.884, 11.636], [-2.87, 3.988, 12.544], [-5.422, 8.812, 12.531], [-6.893, 5.79, 12.592], [-4.194, 11.301, 12.6], [-1.522, 6.656, 12.627], [-0.25, 9.09, 12.613], [0.568, 3.89, 13.079], [-0.874, 1.26, 13.15], [-3.508, 5.91, 13.229], [-4.801, 3.187, 13.205], [-2.168, 8.575, 13.244], [1.889, 6.63, 13.252], [-5.112, 6.734, 13.353], [-3.712, 9.424, 13.415], [-1.11, 4.718, 13.462], [0.235, 7.363, 13.44], [-2.554, 2.06, 13.472], [-6.448, 4.006, 13.492], [0.172, 2.401, 14.111], [1.549, 5.057, 14.126], [-3.828, 4.388, 14.159], [-1.146, 9.741, 14.174], [2.88, 7.803, 14.185], [-2.5, 7.067, 14.209], [-4.819, 8.254, 14.426], [-2.171, 3.576, 14.453], [-0.824, 6.231, 14.479], [-6.18, 5.574, 14.458], [-3.496, 10.936, 14.486], [0.493, 8.907, 14.491], [-0.138, 4.227, 15.142], [1.166, 6.917, 15.147], [-4.188, 6.246, 15.153], [-1.502, 1.592, 15.151], [-2.856, 8.936, 15.168], [-5.491, 3.562, 15.182], [0.518, 2.231, 15.806], [1.851, 4.901, 15.808], [-3.496, 4.237, 15.831], [3.204, 7.594, 15.839], [-0.815, 9.584, 15.844], [-2.158, 6.906, 15.856], [-4.545, 8.106, 16.097], [-0.512, 6.093, 16.125], [-5.886, 5.435, 16.109], [-1.861, 3.432, 16.116], [-3.19, 10.778, 16.131], [0.816, 8.764, 16.129], [0.828, 3.742, 16.788], [-3.207, 5.759, 16.796], [-0.517, 1.091, 16.792], [-4.518, 3.078, 16.811], [2.164, 6.424, 16.785], [-1.858, 8.434, 16.802], [-4.844, 6.583, 17.096], [-0.817, 4.569, 17.096], [-6.166, 3.908, 17.108], [-2.161, 1.906, 17.099], [-3.504, 9.252, 17.103], [0.521, 7.243, 17.104], [-5.518, 8.591, 17.768], [-1.508, 6.582, 17.784], [-6.858, 5.918, 17.779], [-2.84, 3.916, 17.781], [-4.181, 11.273, 17.781], [-0.17, 9.259, 17.788], [0.483, 3.919, 18.44], [-3.531, 5.924, 18.454], [-0.854, 1.249, 18.447], [-4.864, 3.252, 18.46], [1.819, 6.594, 18.441], [-2.193, 8.6, 18.456], [-5.166, 6.747, 18.75], [-1.151, 4.74, 18.749], [-6.501, 4.073, 18.755], [-2.493, 2.068, 18.749], [-3.832, 9.422, 18.752], [0.181, 7.412, 18.751], [1.515, 5.075, 19.412], [-2.5, 7.081, 19.425], [0.177, 2.404, 19.419], [-3.833, 4.408, 19.426], [2.848, 7.752, 19.419], [-1.16, 9.756, 19.428], [-4.87, 8.266, 19.728], [-0.856, 6.258, 19.726], [-6.206, 5.593, 19.729], [-2.191, 3.587, 19.726], [-3.532, 10.942, 19.728], [0.482, 8.932, 19.726], [-4.182, 6.251, 20.404], [-0.166, 4.247, 20.397], [-5.516, 3.577, 20.409], [-1.506, 1.573, 20.392], [-2.844, 8.926, 20.402], [1.167, 6.916, 20.397], [1.856, 4.904, 21.067], [-2.166, 6.913, 21.078], [0.519, 2.233, 21.069], [-3.5, 4.241, 21.078], [3.19, 7.579, 21.067], [-0.826, 9.59, 21.078], [-4.528, 8.097, 21.38], [-0.524, 6.097, 21.374], [-5.866, 5.422, 21.378], [-1.854, 3.425, 21.374], [-3.187, 10.775, 21.375], [0.817, 8.764, 21.371], [0.828, 3.751, 22.044], [-3.205, 5.76, 22.063], [-0.508, 1.073, 22.035], [-4.532, 3.088, 22.065], [2.16, 6.418, 22.044], [-1.86, 8.434, 22.054], [-4.84, 6.576, 22.352], [-0.813, 4.578, 22.335], [-6.17, 3.907, 22.361], [-2.155, 1.894, 22.314], [-3.496, 9.255, 22.346], [0.516, 7.238, 22.337], [-5.512, 8.586, 23.03], [-1.516, 6.588, 23.024], [-6.851, 5.917, 23.019], [-2.844, 3.918, 23.027], [-4.178, 11.264, 23.008], [-0.172, 9.257, 23.019], [0.507, 3.925, 23.698], [-3.521, 5.907, 23.727], [-0.838, 1.24, 23.679], [-4.847, 3.248, 23.733], [1.817, 6.572, 23.695], [-2.179, 8.598, 23.713], [-5.16, 6.726, 24.009], [-1.129, 4.755, 23.98], [-6.494, 4.073, 24.019], [-2.477, 2.056, 23.951], [-3.812, 9.421, 23.998], [0.174, 7.394, 23.982], [1.558, 5.048, 24.72], [-2.49, 7.078, 24.715], [0.196, 2.417, 24.683], [-3.774, 4.373, 24.762], [2.83, 7.743, 24.661], [-1.129, 9.747, 24.715]]}, "structure_relaxed_in_r2scan": {"lattice_angstrom": [[4.012, 8.024, 0.0], [-8.024, 4.012, 0.0], [0.21, 0.126, 40.936]], "species": ["B", "B", "B", "B", "B", "B", "Fe", "Fe", "Fe", "Fe", "Fe", "Fe", "B", "B", "B", "B", "B", "B", "B", "B", "B", "B", "B", "B", "B", "B", "B", "B", "B", "B", "B", "B", "B", "B", "B", "B", "Fe", "Fe", "Fe", "Fe", "Fe", "Fe", "Fe", "Fe", "P", "P", "P", "P", "P", "In", "In", "In", "In", "In", "P", "P", "P", "P", "P", "Al", "Al", "Al", "Al", "Al", "P", "P", "P", "P", "P", "In", "In", "In", "In", "In", "P", "P", "P", "P", "P", "Al", "Al", "Al", "Al", "Al", "P", "P", "P", "P", "P", "In", "In", "In", "In", "In", "P", "P", "P", "P", "P", "Al", "Al", "Al", "Al", "Al", "P", "P", "P", "P", "P", "In", "In", "In", "In", "In", "P", "P", "P", "P", "P", "Al", "Al", "Al", "Al", "Al", "P", "P", "P", "Fe", "P", "P", "P", "Fe", "Fe", "Fe", "Fe", "Fe", "Fe", "B", "B", "B", "B", "B", "B", "B", "B", "B", "B", "B", "B", "B", "B", "B", "B", "B", "B", "B", "B", "B", "B", "B", "B", "Fe", "Fe", "Fe", "Fe", "Fe", "Fe", "B", "B", "B", "B", "B", "B", "B", "B", "B", "B", "B", "B", "B", "B", "B", "B", "B", "B", "B", "B", "B", "B", "B", "B", "Fe", "Fe", "Fe", "Fe", "Fe", "Fe", "B", "B", "B", "B", "B", "B", "B", "B", "B", "B", "B", "B", "B", "B", "B", "B", "B", "B", "B", "B", "B", "B", "B", "B", "Fe", "Fe", "Fe", "Fe", "Fe", "Fe", "B", "B", "B", "B", "B", "B", "B", "B", "B", "B", "B", "B", "B", "B", "B", "B", "B", "B", "B", "B", "B", "B", "B", "B", "Fe", "Fe", "Fe", "Fe", "Fe", "Fe", "B", "B", "B", "B", "B", "B", "B", "B", "B", "B", "B", "B", "B", "B", "B", "B", "B", "B"], "cartesian_positions_angstrom": [[-2.219, 3.436, -16.047], [0.439, 8.78, -16.039], [-3.596, 10.8, -16.007], [-4.912, 8.109, -15.991], [-0.942, 6.123, -15.961], [-6.278, 5.461, -15.955], [-1.6, 1.458, -15.384], [1.052, 6.773, -15.325], [-4.302, 6.113, -15.34], [-0.244, 4.132, -15.323], [-2.929, 8.807, -15.318], [-5.621, 3.464, -15.281], [3.012, 7.465, -14.63], [0.404, 2.16, -14.593], [-2.321, 6.795, -14.582], [-0.956, 9.498, -14.523], [-3.658, 4.173, -14.48], [1.707, 4.796, -14.485], [0.721, 8.641, -14.402], [-1.965, 3.326, -14.401], [-4.637, 7.933, -14.334], [-3.323, 10.669, -14.335], [-5.962, 5.334, -14.258], [-0.667, 5.991, -14.256], [-0.623, 0.973, -13.621], [1.959, 6.314, -13.503], [-3.397, 5.678, -13.416], [0.66, 3.708, -13.46], [-1.967, 8.352, -13.488], [-2.26, 1.787, -13.482], [-3.674, 9.199, -13.403], [-4.702, 2.975, -13.4], [0.34, 7.139, -13.379], [-4.902, 6.428, -13.299], [-0.947, 4.506, -13.37], [-6.415, 3.858, -13.303], [-4.382, 11.077, -12.822], [-0.101, 9.024, -12.753], [-2.733, 3.736, -12.747], [-1.683, 6.524, -12.717], [-6.934, 5.898, -12.704], [-5.415, 8.367, -12.67], [-2.151, 10.35, -12.006], [-1.335, 1.272, -11.846], [1.482, 7.407, -11.781], [-0.488, 3.408, -11.742], [-3.08, 8.242, -11.76], [-4.202, 2.885, -11.419], [-7.315, 4.202, -11.221], [-1.862, 5.921, -10.165], [1.917, 5.476, -10.069], [-5.974, 6.432, -10.172], [-2.148, 10.082, -9.516], [-1.909, 1.695, -9.463], [-3.966, 6.008, -8.534], [0.004, 5.971, -8.356], [-4.254, 10.044, -8.236], [0.223, 2.085, -8.19], [-0.025, 9.992, -8.124], [-4.035, 7.968, -7.059], [-4.015, 4.093, -7.03], [-0.001, 4.052, -6.948], [0.02, 0.042, -6.968], [-0.015, 7.926, -6.954], [-5.997, 4.01, -5.688], [2.024, 4.009, -5.674], [2.009, 8.029, -5.682], [-2.028, 4.026, -5.691], [-2.045, 8.003, -5.705], [-2.006, 10.03, -4.14], [-6.018, 6.018, -4.14], [2.006, 6.018, -4.14], [-2.006, 2.006, -4.14], [-2.006, 6.018, -4.14], [0.0, 10.03, -2.588], [-4.012, 6.018, -2.588], [-4.012, 10.03, -2.588], [0.0, 2.006, -2.588], [0.0, 6.018, -2.588], [-4.012, 4.012, -1.294], [-4.012, 8.024, -1.294], [0.0, 0.0, -1.294], [0.0, 4.012, -1.294], [0.0, 8.024, -1.294], [-6.018, 4.012, 0.0], [2.006, 4.012, 0.0], [2.006, 8.024, 0.0], [-2.006, 4.012, 0.0], [-2.006, 8.024, 0.0], [-2.006, 10.03, 1.552], [-6.018, 6.018, 1.552], [2.006, 6.018, 1.552], [-2.006, 2.006, 1.552], [-2.006, 6.018, 1.552], [0.0, 10.03, 3.104], [-4.012, 6.018, 3.104], [-4.012, 10.03, 3.104], [0.0, 2.006, 3.104], [0.0, 6.018, 3.104], [-4.012, 4.012, 4.398], [-4.012, 8.024, 4.398], [0.0, 0.0, 4.398], [0.0, 4.012, 4.398], [0.0, 8.024, 4.398], [-6.0, 3.998, 5.716], [2.014, 3.966, 5.72], [2.004, 8.046, 5.636], [-2.018, 4.049, 5.717], [-2.018, 8.035, 5.717], [2.045, 6.05, 7.145], [-2.103, 1.997, 7.193], [-1.954, 10.028, 7.296], [-2.043, 6.052, 7.3], [-5.957, 5.967, 7.315], [0.056, 6.147, 8.692], [-0.079, 1.876, 8.712], [-4.032, 10.134, 8.78], [-3.974, 1.927, 8.896], [-4.002, 6.019, 9.01], [0.21, 4.005, 9.638], [3.952, 8.07, 10.254], [-3.992, 8.242, 10.201], [-3.873, 3.909, 10.322], [0.266, 7.943, 10.392], [-6.243, 7.32, 11.198], [-1.972, 8.553, 11.438], [2.146, 6.622, 11.418], [-4.369, 6.198, 11.489], [-0.901, 4.791, 11.562], [-5.942, 3.909, 11.63], [-2.205, 1.88, 11.587], [-2.753, 3.98, 12.528], [-5.318, 8.767, 12.534], [-6.78, 5.786, 12.607], [-4.104, 11.333, 12.58], [-1.403, 6.684, 12.589], [-0.127, 9.084, 12.597], [0.707, 3.874, 13.078], [-0.741, 1.24, 13.138], [-3.389, 5.916, 13.203], [-4.7, 3.19, 13.186], [-2.003, 8.55, 13.31], [2.049, 6.59, 13.29], [-4.999, 6.707, 13.334], [-3.57, 9.387, 13.347], [-0.976, 4.704, 13.422], [0.42, 7.343, 13.335], [-2.386, 2.038, 13.441], [-6.341, 4.03, 13.493], [0.293, 2.394, 14.117], [1.697, 5.025, 14.141], [-3.717, 4.39, 14.124], [-0.981, 9.753, 14.165], [3.02, 7.78, 14.192], [-2.349, 7.035, 14.201], [-4.659, 8.219, 14.391], [-2.032, 3.568, 14.412], [-0.659, 6.219, 14.409], [-6.051, 5.572, 14.446], [-3.351, 10.912, 14.438], [0.645, 8.886, 14.453], [-0.002, 4.223, 15.129], [1.303, 6.905, 15.154], [-4.048, 6.235, 15.158], [-1.37, 1.575, 15.15], [-2.723, 8.928, 15.166], [-5.379, 3.568, 15.177], [0.634, 2.23, 15.802], [1.96, 4.902, 15.816], [-3.381, 4.238, 15.812], [3.308, 7.598, 15.838], [-0.704, 9.587, 15.834], [-2.058, 6.912, 15.85], [-4.42, 8.103, 16.064], [-0.403, 6.099, 16.072], [-5.764, 5.431, 16.087], [-1.749, 3.43, 16.071], [-3.074, 10.774, 16.092], [0.933, 8.754, 16.093], [0.935, 3.745, 16.776], [-3.087, 5.752, 16.788], [-0.399, 1.094, 16.783], [-4.404, 3.082, 16.792], [2.28, 6.421, 16.779], [-1.734, 8.434, 16.786], [-4.735, 6.583, 17.063], [-0.717, 4.58, 17.046], [-6.058, 3.914, 17.077], [-2.056, 1.908, 17.057], [-3.394, 9.258, 17.072], [0.625, 7.248, 17.067], [-5.389, 8.581, 17.762], [-1.385, 6.575, 17.77], [-6.734, 5.92, 17.779], [-2.716, 3.908, 17.771], [-4.051, 11.267, 17.77], [-0.042, 9.261, 17.78], [0.635, 3.903, 18.44], [-3.38, 5.907, 18.45], [-0.702, 1.232, 18.444], [-4.717, 3.238, 18.452], [1.968, 6.581, 18.441], [-2.045, 8.584, 18.447], [-5.03, 6.735, 18.723], [-1.014, 4.728, 18.712], [-6.366, 4.064, 18.73], [-2.354, 2.056, 18.717], [-3.694, 9.412, 18.725], [0.317, 7.401, 18.722], [1.657, 5.065, 19.411], [-2.356, 7.07, 19.42], [0.316, 2.393, 19.417], [-3.693, 4.395, 19.423], [2.989, 7.739, 19.413], [-1.021, 9.745, 19.423], [-4.717, 8.252, 19.702], [-0.702, 6.242, 19.694], [-6.056, 5.578, 19.701], [-2.038, 3.571, 19.694], [-3.382, 10.927, 19.702], [0.633, 8.916, 19.698], [-4.049, 6.247, 20.384], [-0.044, 4.244, 20.379], [-5.385, 3.572, 20.396], [-1.381, 1.569, 20.376], [-2.715, 8.919, 20.387], [1.296, 6.914, 20.383], [1.963, 4.91, 21.072], [-2.055, 6.917, 21.081], [0.628, 2.24, 21.073], [-3.392, 4.247, 21.08], [3.3, 7.582, 21.069], [-0.718, 9.595, 21.082], [-4.41, 8.095, 21.363], [-0.402, 6.092, 21.352], [-5.744, 5.424, 21.358], [-1.736, 3.424, 21.351], [-3.067, 10.769, 21.358], [0.935, 8.763, 21.353], [0.938, 3.755, 22.053], [-3.083, 5.761, 22.064], [-0.396, 1.076, 22.04], [-4.417, 3.088, 22.074], [2.274, 6.423, 22.053], [-1.742, 8.435, 22.062], [-4.725, 6.581, 22.325], [-0.707, 4.58, 22.322], [-6.063, 3.914, 22.337], [-2.05, 1.902, 22.297], [-3.387, 9.256, 22.325], [0.624, 7.246, 22.322], [-5.385, 8.585, 23.008], [-1.366, 6.576, 22.994], [-6.719, 5.907, 22.993], [-2.708, 3.906, 22.997], [-4.043, 11.258, 22.988], [-0.038, 9.252, 23.0], [0.655, 3.91, 23.714], [-3.371, 5.898, 23.726], [-0.683, 1.223, 23.692], [-4.694, 3.235, 23.748], [1.97, 6.555, 23.714], [-2.026, 8.576, 23.726], [-5.028, 6.719, 23.99], [-0.997, 4.745, 23.987], [-6.355, 4.067, 24.007], [-2.34, 2.05, 23.947], [-3.679, 9.406, 23.991], [0.313, 7.382, 23.984], [1.693, 5.041, 24.742], [-2.352, 7.055, 24.708], [0.346, 2.396, 24.692], [-3.656, 4.378, 24.748], [2.996, 7.725, 24.67], [-0.993, 9.738, 24.731]]}}, {"contact_face": "(100)", "contact_strains_percent": [4.3, -2.0], "area_angstrom2": 96.6, "formula": "Al24B120Fe39In24P53", "electron_barrier_eV": 1.3, "hole_barrier_eV": 0.93, "interface_energy_J_per_m2": 1.43, "k_mesh": [4, 4, 1], "largest_force_eV_per_angstrom": 0.079, "relaxation_settled": true, "thickest_mixed_layer_angstrom": 0.3, "contact_atoms": 159, "contact_atoms_over_3.6_angstrom_from_the_semiconductors": 89, "structure_from_the_learned_potential": {"lattice_angstrom": [[4.012, 8.024, 0.0], [-8.024, 8.024, 0.0], [1.256, -1.863, 36.022]], "species": ["B", "B", "B", "B", "B", "B", "Fe", "Fe", "Fe", "Fe", "Fe", "Fe", "B", "B", "B", "B", "B", "B", "B", "B", "B", "B", "B", "B", "B", "B", "B", "B", "B", "B", "B", "B", "B", "B", "B", "B", "Fe", "Fe", "Fe", "Fe", "Fe", "Fe", "P", "P", "P", "P", "P", "Fe", "In", "In", "In", "In", "In", "In", "P", "P", "P", "P", "P", "P", "Al", "Al", "Al", "Al", "Al", "Al", "P", "P", "P", "P", "P", "P", "In", "In", "In", "In", "In", "In", "P", "P", "P", "P", "P", "P", "Al", "Al", "Al", "Al", "Al", "Al", "P", "P", "P", "P", "P", "P", "In", "In", "In", "In", "In", "In", "P", "P", "P", "P", "P", "P", "Al", "Al", "Al", "Al", "Al", "Al", "P", "P", "P", "P", "P", "P", "In", "In", "In", "In", "In", "In", "P", "P", "P", "P", "P", "P", "Al", "Al", "Al", "Al", "Al", "Al", "P", "P", "P", "P", "P", "P", "Fe", "Fe", "Fe", "Fe", "Fe", "Fe", "Fe", "Fe", "B", "B", "B", "B", "B", "B", "B", "B", "B", "B", "B", "B", "B", "B", "B", "B", "B", "B", "B", "B", "B", "B", "B", "B", "Fe", "Fe", "Fe", "Fe", "Fe", "Fe", "B", "B", "B", "B", "B", "B", "B", "B", "B", "B", "B", "B", "B", "B", "B", "B", "B", "B", "B", "B", "B", "B", "B", "B", "Fe", "Fe", "Fe", "Fe", "Fe", "Fe", "B", "B", "B", "B", "B", "B", "B", "B", "B", "B", "B", "B", "B", "B", "B", "B", "B", "B", "B", "B", "B", "B", "B", "B", "Fe", "Fe", "Fe", "Fe", "Fe", "Fe", "B", "B", "B", "B", "B", "B", "B", "B", "B", "B", "B", "B", "B", "B", "B", "B", "B", "B"], "cartesian_positions_angstrom": [[1.37, 10.265, -15.231], [-1.303, 4.887, -15.21], [-3.305, 12.914, -15.22], [-4.637, 10.216, -15.211], [-5.972, 7.562, -15.204], [0.053, 7.558, -15.156], [-1.568, 11.97, -14.567], [-0.87, 1.318, -14.546], [0.41, 3.85, -14.539], [-2.894, 9.256, -14.504], [-4.234, 6.56, -14.49], [1.77, 6.571, -14.434], [0.215, 10.957, -13.781], [-7.145, 8.263, -13.733], [-5.836, 10.868, -13.73], [-2.486, 5.584, -13.707], [-1.119, 8.261, -13.689], [-4.528, 13.622, -13.614], [-1.342, 10.11, -13.39], [1.684, 10.108, -13.358], [-1.018, 4.731, -13.315], [-4.026, 4.729, -13.3], [3.325, 7.449, -13.263], [-5.658, 7.4, -13.271], [-4.339, 10.044, -13.259], [-2.663, 7.455, -13.266], [1.949, 4.704, -13.252], [-3.056, 12.771, -13.249], [0.345, 7.414, -13.156], [0.621, 2.06, -13.115], [-2.83, 10.98, -13.039], [-5.522, 5.563, -13.007], [1.882, 8.321, -12.974], [-0.803, 2.939, -12.956], [-4.132, 8.267, -12.953], [0.492, 5.546, -12.922], [0.158, 9.362, -12.41], [-4.63, 11.816, -12.371], [-5.878, 9.187, -12.36], [-1.248, 6.524, -12.356], [-3.187, 14.671, -12.336], [-2.507, 3.848, -12.268], [-1.546, 10.708, -11.516], [-4.536, 4.627, -11.388], [3.224, 8.102, -11.369], [1.364, 4.377, -11.363], [-3.072, 7.563, -11.299], [0.033, 2.371, -11.171], [1.618, 10.241, -10.14], [-1.898, 5.491, -9.975], [-5.926, 6.469, -9.983], [-5.818, 9.835, -9.877], [2.116, 6.255, -9.805], [-2.148, 9.352, -9.537], [-0.08, 2.104, -8.552], [-3.948, 6.034, -8.306], [0.029, 6.066, -8.307], [-3.9, 14.051, -8.283], [-0.029, 9.959, -8.223], [-4.078, 10.007, -8.101], [-0.001, 0.082, -7.127], [0.016, 4.014, -7.087], [-0.036, 12.065, -7.006], [-4.005, 12.108, -6.939], [0.038, 7.983, -6.928], [-4.018, 7.948, -6.893], [-2.001, 12.032, -5.672], [-6.067, 8.025, -5.699], [1.981, 4.01, -5.704], [2.066, 8.027, -5.701], [-1.997, 4.009, -5.738], [-1.985, 8.026, -5.661], [-2.006, 10.03, -4.14], [-6.018, 6.018, -4.14], [-6.018, 10.03, -4.14], [2.006, 6.018, -4.14], [2.006, 10.03, -4.14], [-2.006, 6.018, -4.14], [0.0, 10.03, -2.588], [-4.012, 6.018, -2.588], [-4.012, 10.03, -2.588], [-4.012, 14.041, -2.588], [0.0, 2.006, -2.588], [0.0, 6.018, -2.588], [0.0, 12.035, -1.294], [-4.012, 8.024, -1.294], [-4.012, 12.035, -1.294], [0.0, 0.0, -1.294], [0.0, 4.012, -1.294], [0.0, 8.024, -1.294], [-2.006, 12.035, 0.0], [-6.018, 8.024, 0.0], [2.006, 4.012, 0.0], [2.006, 8.024, 0.0], [-2.006, 4.012, 0.0], [-2.006, 8.024, 0.0], [-2.006, 10.03, 1.552], [-6.018, 6.018, 1.552], [-6.018, 10.03, 1.552], [2.006, 6.018, 1.552], [2.006, 10.03, 1.552], [-2.006, 6.018, 1.552], [0.0, 10.03, 3.104], [-4.012, 6.018, 3.104], [-4.012, 10.03, 3.104], [-4.012, 14.041, 3.104], [0.0, 2.006, 3.104], [0.0, 6.018, 3.104], [0.0, 12.035, 4.398], [-4.012, 8.024, 4.398], [-4.012, 12.035, 4.398], [0.0, 0.0, 4.398], [0.0, 4.012, 4.398], [0.0, 8.024, 4.398], [-2.002, 11.974, 5.704], [-6.034, 8.02, 5.706], [1.996, 4.037, 5.64], [2.018, 8.102, 5.696], [-2.01, 4.004, 5.708], [-1.989, 7.997, 5.705], [2.034, 6.055, 7.158], [-6.216, 10.091, 7.203], [-5.975, 5.979, 7.219], [-1.976, 6.002, 7.289], [-1.861, 9.97, 7.306], [-1.982, 2.048, 7.354], [-4.073, 9.828, 8.527], [0.109, 6.212, 8.787], [-4.023, 13.799, 8.782], [-4.023, 5.756, 8.832], [-0.034, 1.995, 8.897], [0.07, 9.997, 9.037], [-4.31, 7.854, 9.796], [0.15, 4.115, 9.848], [-3.925, 11.716, 9.898], [0.047, 7.988, 10.471], [0.078, 11.939, 10.517], [3.122, 6.407, 10.863], [-5.904, 11.505, 11.093], [-2.475, 8.587, 11.11], [-6.06, 8.151, 11.328], [-1.226, 5.258, 11.518], [-2.171, 10.877, 11.538], [2.466, 8.645, 11.576], [-4.132, 7.364, 12.332], [0.598, 4.371, 12.396], [-1.515, 7.338, 12.622], [-3.673, 15.435, 12.652], [-6.315, 9.98, 12.664], [-2.974, 4.668, 12.66], [-0.298, 10.043, 12.684], [-4.926, 12.797, 12.688], [-3.254, 11.758, 13.282], [-5.926, 6.52, 13.275], [1.423, 9.096, 13.312], [-1.244, 3.821, 13.342], [0.06, 6.344, 13.388], [-4.612, 9.103, 13.38], [-4.525, 5.563, 13.364], [0.197, 2.847, 13.568], [1.6, 5.628, 13.567], [-3.39, 13.606, 13.542], [-4.759, 10.89, 13.561], [2.855, 8.234, 13.578], [-2.764, 2.892, 13.569], [-1.79, 10.911, 13.575], [-3.057, 8.322, 13.588], [-0.069, 8.217, 13.624], [-6.143, 8.248, 13.692], [-1.525, 5.596, 13.799], [-3.004, 6.442, 13.899], [-0.255, 11.774, 13.99], [0.392, 1.08, 14.046], [-1.537, 9.08, 14.062], [3.12, 6.419, 14.062], [1.825, 3.707, 14.072], [-1.967, 12.809, 14.775], [-1.309, 2.089, 14.815], [-3.32, 10.048, 14.81], [1.348, 7.374, 14.829], [-4.679, 7.409, 14.831], [-0.011, 4.752, 14.859], [-5.036, 11.059, 15.523], [-0.376, 8.38, 15.531], [-3.708, 13.737, 15.52], [0.966, 11.053, 15.531], [-6.407, 8.382, 15.584], [-1.661, 5.67, 15.682], [-0.485, 11.895, 15.807], [-3.134, 6.522, 15.794], [0.164, 1.193, 15.866], [-1.823, 9.221, 15.868], [1.527, 3.863, 15.857], [2.869, 6.544, 15.853], [1.173, 9.223, 15.944], [-1.494, 3.849, 15.98], [-6.18, 6.545, 15.959], [-0.139, 6.554, 15.988], [-4.842, 9.226, 15.951], [-3.493, 11.913, 15.925], [-2.038, 11.066, 16.299], [-4.702, 5.693, 16.291], [2.629, 8.378, 16.317], [-3.372, 8.377, 16.315], [-0.02, 3.023, 16.328], [1.325, 5.704, 16.336], [-0.295, 10.071, 17.042], [-2.964, 4.705, 17.044], [-3.635, 15.409, 17.057], [-1.624, 7.384, 17.047], [-6.304, 10.063, 17.048], [-4.962, 12.741, 17.053], [1.459, 9.071, 17.782], [-1.21, 3.715, 17.806], [-5.901, 6.393, 17.791], [0.13, 6.402, 17.817], [-4.555, 9.075, 17.789], [-3.221, 11.754, 17.778], [-1.762, 10.906, 18.139], [-4.437, 5.55, 18.126], [2.92, 8.223, 18.146], [-3.096, 8.227, 18.137], [0.26, 2.883, 18.148], [1.593, 5.55, 18.156], [-2.764, 2.884, 18.198], [-1.427, 5.554, 18.22], [-6.102, 8.229, 18.207], [-0.087, 8.233, 18.214], [-4.764, 10.91, 18.218], [-3.436, 13.579, 18.222], [-0.216, 11.751, 18.553], [-2.891, 6.394, 18.558], [0.458, 1.049, 18.536], [-1.554, 9.074, 18.554], [1.8, 3.728, 18.579], [3.129, 6.394, 18.582], [-1.294, 2.046, 19.278], [0.046, 4.713, 19.308], [-4.632, 7.372, 19.281], [1.381, 7.382, 19.304], [-3.299, 10.063, 19.302], [-1.97, 12.736, 19.301], [-3.05, 3.044, 20.003], [-1.703, 5.7, 20.049], [-6.382, 8.376, 20.004], [-0.376, 8.377, 20.026], [-5.051, 11.05, 20.051], [-3.719, 13.726, 20.055], [-0.5, 11.908, 20.384], [-3.17, 6.535, 20.396], [0.165, 1.204, 20.353], [-1.838, 9.212, 20.392], [1.512, 3.867, 20.427], [2.849, 6.538, 20.434], [1.178, 9.235, 20.441], [-1.494, 3.862, 20.484], [-6.165, 6.542, 20.493], [-0.139, 6.527, 20.51], [-4.829, 9.191, 20.495], [-3.506, 11.891, 20.536]]}, "structure_relaxed_in_r2scan": {"lattice_angstrom": [[4.012, 8.024, 0.0], [-8.024, 8.024, 0.0], [1.266, -1.881, 35.99]], "species": ["B", "B", "B", "B", "B", "B", "Fe", "Fe", "Fe", "Fe", "Fe", "Fe", "B", "B", "B", "B", "B", "B", "B", "B", "B", "B", "B", "B", "B", "B", "B", "B", "B", "B", "B", "B", "B", "B", "B", "B", "Fe", "Fe", "Fe", "Fe", "Fe", "Fe", "P", "P", "P", "P", "P", "Fe", "In", "In", "In", "In", "In", "In", "P", "P", "P", "P", "P", "P", "Al", "Al", "Al", "Al", "Al", "Al", "P", "P", "P", "P", "P", "P", "In", "In", "In", "In", "In", "In", "P", "P", "P", "P", "P", "P", "Al", "Al", "Al", "Al", "Al", "Al", "P", "P", "P", "P", "P", "P", "In", "In", "In", "In", "In", "In", "P", "P", "P", "P", "P", "P", "Al", "Al", "Al", "Al", "Al", "Al", "P", "P", "P", "P", "P", "P", "In", "In", "In", "In", "In", "In", "P", "P", "P", "P", "P", "P", "Al", "Al", "Al", "Al", "Al", "Al", "P", "P", "P", "P", "P", "P", "Fe", "Fe", "Fe", "Fe", "Fe", "Fe", "Fe", "Fe", "B", "B", "B", "B", "B", "B", "B", "B", "B", "B", "B", "B", "B", "B", "B", "B", "B", "B", "B", "B", "B", "B", "B", "B", "Fe", "Fe", "Fe", "Fe", "Fe", "Fe", "B", "B", "B", "B", "B", "B", "B", "B", "B", "B", "B", "B", "B", "B", "B", "B", "B", "B", "B", "B", "B", "B", "B", "B", "Fe", "Fe", "Fe", "Fe", "Fe", "Fe", "B", "B", "B", "B", "B", "B", "B", "B", "B", "B", "B", "B", "B", "B", "B", "B", "B", "B", "B", "B", "B", "B", "B", "B", "Fe", "Fe", "Fe", "Fe", "Fe", "Fe", "B", "B", "B", "B", "B", "B", "B", "B", "B", "B", "B", "B", "B", "B", "B", "B", "B", "B"], "cartesian_positions_angstrom": [[1.351, 10.306, -15.244], [-1.325, 4.914, -15.217], [-3.323, 12.942, -15.223], [-4.659, 10.247, -15.219], [-5.993, 7.606, -15.212], [0.027, 7.594, -15.167], [-1.591, 11.995, -14.547], [-0.874, 1.41, -14.535], [0.363, 3.828, -14.53], [-2.917, 9.304, -14.489], [-4.258, 6.613, -14.481], [1.754, 6.625, -14.419], [0.192, 11.005, -13.772], [-7.169, 8.309, -13.719], [-5.85, 10.91, -13.724], [-2.519, 5.627, -13.696], [-1.133, 8.292, -13.683], [-4.552, 13.667, -13.597], [-1.372, 10.155, -13.366], [1.658, 10.158, -13.328], [-1.041, 4.78, -13.28], [-4.071, 4.778, -13.286], [3.299, 7.503, -13.235], [-5.675, 7.46, -13.259], [-4.35, 10.085, -13.227], [-2.703, 7.508, -13.232], [1.908, 4.745, -13.233], [-3.076, 12.816, -13.242], [0.34, 7.455, -13.074], [0.596, 2.1, -13.088], [-2.842, 11.028, -13.029], [-5.551, 5.613, -13.022], [1.861, 8.373, -12.968], [-0.825, 2.994, -12.906], [-4.149, 8.318, -12.946], [0.477, 5.608, -12.905], [0.139, 9.393, -12.41], [-4.638, 11.852, -12.371], [-5.891, 9.248, -12.359], [-1.269, 6.566, -12.364], [-3.195, 14.707, -12.334], [-2.55, 3.892, -12.286], [-1.549, 10.724, -11.487], [-4.515, 4.639, -11.363], [3.261, 8.112, -11.323], [1.378, 4.38, -11.338], [-3.099, 7.563, -11.271], [0.045, 2.428, -11.155], [1.591, 10.22, -10.143], [-1.813, 5.5, -9.975], [-5.915, 6.506, -9.974], [-5.788, 9.851, -9.891], [2.109, 6.279, -9.78], [-2.195, 9.34, -9.527], [-0.098, 2.07, -8.56], [-3.915, 6.042, -8.325], [0.045, 6.051, -8.274], [-3.888, 14.025, -8.293], [-0.066, 9.953, -8.233], [-4.102, 10.018, -8.071], [0.001, 0.056, -7.125], [0.028, 3.981, -7.081], [-0.037, 12.067, -7.013], [-4.006, 12.108, -6.919], [0.033, 7.99, -6.917], [-4.019, 7.943, -6.892], [-1.996, 12.034, -5.669], [-6.068, 8.021, -5.697], [1.983, 4.007, -5.692], [2.066, 8.025, -5.702], [-1.996, 4.004, -5.745], [-1.99, 8.026, -5.657], [-2.006, 10.03, -4.14], [-6.018, 6.018, -4.14], [-6.018, 10.03, -4.14], [2.006, 6.018, -4.14], [2.006, 10.03, -4.14], [-2.006, 6.018, -4.14], [0.0, 10.03, -2.588], [-4.012, 6.018, -2.588], [-4.012, 10.03, -2.588], [-4.012, 14.041, -2.588], [0.0, 2.006, -2.588], [0.0, 6.018, -2.588], [0.0, 12.035, -1.294], [-4.012, 8.024, -1.294], [-4.012, 12.035, -1.294], [0.0, 0.0, -1.294], [0.0, 4.012, -1.294], [0.0, 8.024, -1.294], [-2.006, 12.035, 0.0], [-6.018, 8.024, 0.0], [2.006, 4.012, 0.0], [2.006, 8.024, 0.0], [-2.006, 4.012, 0.0], [-2.006, 8.024, 0.0], [-2.006, 10.03, 1.552], [-6.018, 6.018, 1.552], [-6.018, 10.03, 1.552], [2.006, 6.018, 1.552], [2.006, 10.03, 1.552], [-2.006, 6.018, 1.552], [0.0, 10.03, 3.104], [-4.012, 6.018, 3.104], [-4.012, 10.03, 3.104], [-4.012, 14.041, 3.104], [0.0, 2.006, 3.104], [0.0, 6.018, 3.104], [0.0, 12.035, 4.398], [-4.012, 8.024, 4.398], [-4.012, 12.035, 4.398], [0.0, 0.0, 4.398], [0.0, 4.012, 4.398], [0.0, 8.024, 4.398], [-2.0, 11.977, 5.715], [-6.032, 8.009, 5.714], [1.998, 4.028, 5.643], [2.022, 8.094, 5.691], [-2.008, 4.002, 5.719], [-1.986, 7.997, 5.706], [2.046, 6.046, 7.151], [-6.215, 10.081, 7.202], [-5.956, 5.971, 7.235], [-1.954, 6.006, 7.291], [-1.845, 9.967, 7.299], [-1.979, 2.03, 7.351], [-4.062, 9.817, 8.514], [0.138, 6.236, 8.789], [-4.017, 13.76, 8.789], [-4.002, 5.755, 8.855], [-0.028, 1.963, 8.905], [0.074, 9.996, 9.049], [-4.32, 7.858, 9.78], [0.114, 4.108, 9.789], [-3.973, 11.682, 9.896], [0.077, 8.008, 10.506], [0.124, 11.939, 10.506], [3.17, 6.449, 10.842], [-5.945, 11.517, 11.115], [-2.523, 8.576, 11.131], [-6.087, 8.159, 11.282], [-1.32, 5.164, 11.37], [-2.185, 10.835, 11.546], [2.487, 8.692, 11.546], [-4.177, 7.368, 12.338], [0.56, 4.426, 12.384], [-1.55, 7.325, 12.6], [-3.686, 15.495, 12.656], [-6.354, 9.956, 12.675], [-2.965, 4.705, 12.695], [-0.309, 10.086, 12.68], [-4.936, 12.83, 12.681], [-3.275, 11.8, 13.294], [-5.926, 6.525, 13.216], [1.422, 9.134, 13.292], [-1.242, 3.824, 13.303], [0.06, 6.372, 13.333], [-4.625, 9.114, 13.366], [-4.551, 5.565, 13.333], [0.188, 2.898, 13.582], [1.582, 5.657, 13.535], [-3.388, 13.637, 13.518], [-4.776, 10.904, 13.506], [2.822, 8.263, 13.571], [-2.767, 2.922, 13.557], [-1.829, 10.941, 13.55], [-3.079, 8.329, 13.562], [-0.078, 8.243, 13.554], [-6.127, 8.233, 13.691], [-1.491, 5.606, 13.775], [-3.005, 6.443, 13.906], [-0.272, 11.795, 13.973], [0.376, 1.087, 14.05], [-1.558, 9.094, 14.035], [3.116, 6.445, 14.045], [1.8, 3.729, 14.015], [-1.991, 12.801, 14.78], [-1.327, 2.086, 14.811], [-3.339, 10.078, 14.799], [1.317, 7.377, 14.821], [-4.705, 7.429, 14.886], [-0.002, 4.796, 14.887], [-5.046, 11.062, 15.556], [-0.395, 8.388, 15.535], [-3.729, 13.751, 15.527], [0.954, 11.064, 15.539], [-6.411, 8.383, 15.596], [-1.686, 5.696, 15.645], [-0.492, 11.915, 15.782], [-3.149, 6.555, 15.769], [0.16, 1.205, 15.837], [-1.837, 9.239, 15.83], [1.528, 3.877, 15.803], [2.853, 6.569, 15.829], [1.153, 9.235, 15.919], [-1.504, 3.874, 15.942], [-6.194, 6.554, 15.946], [-0.161, 6.581, 15.978], [-4.853, 9.238, 15.936], [-3.512, 11.933, 15.91], [-2.046, 11.081, 16.255], [-4.708, 5.705, 16.253], [2.616, 8.387, 16.27], [-3.377, 8.38, 16.273], [-0.026, 3.046, 16.267], [1.312, 5.716, 16.299], [-0.31, 10.088, 17.029], [-2.978, 4.723, 17.038], [-3.656, 15.423, 17.059], [-1.643, 7.408, 17.053], [-6.317, 10.082, 17.049], [-4.981, 12.755, 17.059], [1.423, 9.102, 17.78], [-1.243, 3.759, 17.799], [-5.935, 6.421, 17.802], [0.095, 6.434, 17.822], [-4.585, 9.111, 17.802], [-3.252, 11.784, 17.792], [-1.788, 10.93, 18.099], [-4.466, 5.575, 18.09], [2.888, 8.249, 18.104], [-3.126, 8.254, 18.104], [0.226, 2.915, 18.099], [1.561, 5.576, 18.128], [-2.794, 2.911, 18.184], [-1.455, 5.578, 18.221], [-6.129, 8.252, 18.195], [-0.117, 8.256, 18.212], [-4.797, 10.932, 18.223], [-3.464, 13.601, 18.224], [-0.247, 11.786, 18.518], [-2.921, 6.429, 18.518], [0.427, 1.082, 18.491], [-1.585, 9.106, 18.514], [1.764, 3.757, 18.549], [3.099, 6.428, 18.551], [-1.316, 2.073, 19.241], [0.031, 4.726, 19.282], [-4.649, 7.396, 19.253], [1.369, 7.41, 19.276], [-3.318, 10.085, 19.275], [-1.986, 12.756, 19.285], [-3.056, 3.059, 20.009], [-1.705, 5.718, 20.057], [-6.388, 8.39, 19.99], [-0.379, 8.388, 20.034], [-5.062, 11.057, 20.08], [-3.726, 13.746, 20.066], [-0.514, 11.922, 20.379], [-3.182, 6.562, 20.378], [0.143, 1.23, 20.316], [-1.853, 9.237, 20.378], [1.497, 3.884, 20.428], [2.839, 6.574, 20.423], [1.168, 9.265, 20.434], [-1.509, 3.881, 20.481], [-6.177, 6.562, 20.486], [-0.146, 6.552, 20.512], [-4.832, 9.214, 20.489], [-3.515, 11.914, 20.536]]}}, {"contact_face": "(010)", "contact_strains_percent": [4.7, -5.4], "area_angstrom2": 80.5, "formula": "Al20B144Fe45In20P45", "electron_barrier_eV": 0.98, "hole_barrier_eV": 1.25, "interface_energy_J_per_m2": 1.98, "rough_electron_barriers_at_the_semiconductors_upper_and_lower_faces_from_the_field_in_its_middle_eV": [1.07, 0.89], "k_mesh": [6, 2, 1], "largest_force_eV_per_angstrom": 0.066, "relaxation_settled": true, "thickest_mixed_layer_angstrom": 0.1, "contact_atoms": 189, "contact_atoms_over_3.6_angstrom_from_the_semiconductors": 123, "structure_from_the_learned_potential": {"lattice_angstrom": [[4.012, 4.012, 0.0], [-12.035, 8.024, 0.0], [5.538, -1.937, 40.597]], "species": ["B", "B", "B", "B", "B", "B", "Fe", "Fe", "Fe", "Fe", "Fe", "Fe", "B", "B", "B", "B", "B", "B", "B", "B", "B", "B", "B", "B", "B", "B", "B", "B", "B", "B", "B", "B", "B", "B", "B", "B", "Fe", "Fe", "Fe", "Fe", "Fe", "Fe", "P", "P", "P", "Fe", "P", "P", "In", "In", "In", "In", "In", "P", "P", "P", "P", "P", "Al", "Al", "Al", "Al", "Al", "P", "P", "P", "P", "P", "In", "In", "In", "In", "In", "P", "P", "P", "P", "P", "Al", "Al", "Al", "Al", "Al", "P", "P", "P", "P", "P", "In", "In", "In", "In", "In", "P", "P", "P", "P", "P", "Al", "Al", "Al", "Al", "Al", "P", "P", "P", "P", "P", "In", "In", "In", "In", "In", "P", "P", "P", "P", "P", "Al", "Al", "Al", "Al", "P", "Al", "P", "Fe", "Fe", "P", "P", "P", "Fe", "Fe", "Fe", "Fe", "Fe", "Fe", "B", "B", "B", "B", "B", "B", "B", "B", "B", "B", "B", "B", "B", "B", "B", "B", "B", "B", "B", "B", "B", "B", "B", "B", "Fe", "Fe", "Fe", "Fe", "Fe", "Fe", "B", "B", "B", "B", "B", "B", "B", "B", "B", "B", "B", "B", "B", "B", "B", "B", "B", "B", "B", "B", "B", "B", "B", "B", "Fe", "Fe", "Fe", "Fe", "Fe", "Fe", "B", "B", "B", "B", "B", "B", "B", "B", "B", "B", "B", "B", "B", "B", "B", "B", "B", "B", "B", "B", "B", "B", "B", "B", "Fe", "Fe", "Fe", "Fe", "Fe", "Fe", "B", "B", "B", "B", "B", "B", "B", "B", "B", "B", "B", "B", "B", "B", "B", "B", "B", "B", "B", "B", "B", "B", "B", "B", "Fe", "Fe", "Fe", "Fe", "Fe", "Fe", "B", "B", "B", "B", "B", "B", "B", "B", "B", "B", "B", "B", "B", "B", "B", "B", "B", "B"], "cartesian_positions_angstrom": [[-3.091, 7.685, -15.738], [-5.101, 5.684, -15.73], [-8.437, 9.028, -15.689], [0.256, 4.346, -15.673], [-10.453, 7.012, -15.682], [-1.756, 2.334, -15.668], [-5.234, 7.848, -15.072], [-7.278, 5.83, -15.046], [0.098, 6.505, -15.016], [-8.589, 11.18, -15.006], [-1.943, 4.533, -14.978], [-10.609, 9.183, -14.973], [-4.066, 4.671, -14.354], [1.274, 3.292, -14.324], [-5.393, 9.973, -14.346], [-7.377, 7.964, -14.344], [-2.077, 6.637, -14.334], [-0.71, 1.31, -14.307], [-3.368, 7.969, -14.1], [-5.413, 5.988, -14.088], [-0.038, 4.663, -14.003], [-2.062, 2.633, -14.0], [-10.746, 7.28, -14.006], [-8.7, 9.323, -14.006], [-4.76, 3.324, -13.363], [2.602, 3.965, -13.318], [-6.004, 8.578, -13.316], [-8.01, 6.599, -13.243], [-2.734, 5.316, -13.22], [0.7, 1.894, -13.177], [-4.666, 7.266, -13.147], [-6.742, 5.3, -13.086], [-1.411, 3.992, -13.044], [0.597, 6.026, -13.008], [-10.047, 8.61, -13.01], [-8.05, 10.648, -12.985], [-7.87, 8.544, -12.498], [-4.7, 5.206, -12.497], [0.703, 3.8, -12.46], [-5.961, 10.458, -12.46], [-2.621, 7.282, -12.471], [-1.23, 1.897, -12.42], [-5.116, 8.355, -11.552], [-4.355, 3.223, -11.532], [2.991, 3.796, -11.486], [-7.645, 5.91, -11.462], [-1.056, 3.872, -11.18], [-9.528, 8.269, -11.17], [-2.136, 5.965, -10.037], [-5.654, 6.093, -10.002], [-2.13, 1.916, -9.848], [-6.279, 10.127, -9.801], [1.81, 2.184, -9.735], [-8.0, 6.032, -8.544], [-0.108, 5.986, -8.285], [-3.942, 6.016, -8.231], [-0.136, 2.005, -8.192], [-8.153, 10.069, -8.178], [-3.986, 8.111, -7.074], [-7.999, 7.966, -7.066], [-4.015, 3.97, -6.982], [-0.035, 4.035, -6.946], [0.019, 0.017, -6.897], [-9.973, 8.011, -5.697], [-2.017, 8.036, -5.715], [-5.994, 8.026, -5.75], [1.991, 4.012, -5.676], [-2.029, 4.011, -5.672], [-6.018, 10.03, -4.14], [-2.006, 6.018, -4.14], [-6.018, 6.018, -4.14], [2.006, 2.006, -4.14], [-2.006, 2.006, -4.14], [-8.024, 6.018, -2.588], [0.0, 6.018, -2.588], [-4.012, 6.018, -2.588], [-8.024, 10.03, -2.588], [0.0, 2.006, -2.588], [-8.024, 8.024, -1.294], [-4.012, 4.012, -1.294], [-4.012, 8.024, -1.294], [0.0, 0.0, -1.294], [0.0, 4.012, -1.294], [-10.03, 8.024, 0.0], [-2.006, 8.024, 0.0], [-6.018, 8.024, 0.0], [2.006, 4.012, 0.0], [-2.006, 4.012, 0.0], [-6.018, 10.03, 1.552], [-2.006, 6.018, 1.552], [-6.018, 6.018, 1.552], [2.006, 2.006, 1.552], [-2.006, 2.006, 1.552], [-8.024, 6.018, 3.104], [0.0, 6.018, 3.104], [-4.012, 6.018, 3.104], [-8.024, 10.03, 3.104], [0.0, 2.006, 3.104], [-8.024, 8.024, 4.398], [-4.012, 4.012, 4.398], [-4.012, 8.024, 4.398], [0.0, 0.0, 4.398], [0.0, 4.012, 4.398], [-10.028, 8.039, 5.676], [-2.011, 8.036, 5.725], [-6.011, 8.023, 5.696], [2.005, 4.029, 5.671], [-2.007, 3.992, 5.717], [-9.919, 10.064, 7.2], [-5.899, 10.055, 7.224], [-2.065, 1.973, 7.267], [-2.077, 6.014, 7.259], [-6.111, 6.053, 7.3], [0.057, 1.925, 8.65], [-4.054, 5.74, 8.8], [-8.054, 5.894, 8.844], [-7.953, 9.999, 8.83], [-0.071, 5.883, 8.884], [-7.87, 7.901, 9.953], [-0.113, 3.814, 10.014], [-11.645, 8.049, 9.996], [-4.321, 3.847, 10.169], [2.108, 4.075, 10.744], [-4.121, 6.626, 10.992], [-5.819, 8.239, 11.087], [0.631, 5.88, 11.463], [-8.593, 10.371, 11.489], [-6.521, 4.636, 11.49], [-9.86, 8.576, 11.564], [-1.788, 3.294, 11.595], [-7.73, 8.014, 12.474], [-4.362, 4.441, 12.503], [-5.833, 9.884, 12.52], [1.076, 3.272, 12.547], [-1.107, 1.158, 12.55], [-2.264, 6.582, 12.551], [-7.623, 5.791, 13.021], [-5.628, 7.782, 13.044], [-2.258, 4.46, 13.148], [1.031, 1.167, 13.164], [-0.252, 6.437, 13.163], [3.042, 3.141, 13.221], [-7.71, 9.895, 13.271], [-4.281, 6.456, 13.268], [1.019, 5.169, 13.319], [-0.909, 3.095, 13.359], [-9.659, 7.793, 13.353], [-6.255, 4.438, 13.375], [-6.972, 7.113, 14.024], [-4.943, 9.148, 14.03], [-0.263, 0.459, 14.139], [-1.58, 5.751, 14.133], [-3.581, 3.788, 14.138], [1.707, 2.457, 14.164], [0.399, 3.794, 14.409], [-2.937, 7.089, 14.377], [-6.308, 10.479, 14.385], [-4.912, 5.126, 14.382], [-8.299, 8.464, 14.385], [-1.596, 1.775, 14.434], [-5.067, 7.254, 15.03], [-7.096, 5.256, 15.041], [-10.429, 8.612, 15.094], [0.294, 5.914, 15.096], [-1.724, 3.894, 15.099], [-8.43, 10.593, 15.1], [-7.248, 7.41, 15.713], [-5.237, 9.424, 15.724], [-1.897, 6.073, 15.774], [-0.556, 0.734, 15.792], [-3.901, 4.082, 15.775], [1.444, 2.736, 15.807], [-1.86, 2.032, 16.079], [-5.217, 5.397, 16.031], [-8.538, 8.716, 16.041], [0.145, 4.049, 16.07], [-3.206, 7.386, 16.025], [-6.541, 10.72, 16.037], [0.813, 1.364, 16.754], [-2.534, 4.715, 16.74], [-5.88, 8.057, 16.689], [2.821, 3.375, 16.748], [-0.534, 6.727, 16.733], [-7.885, 6.052, 16.704], [-1.221, 3.402, 17.055], [-4.569, 6.748, 17.017], [-7.9, 10.077, 17.044], [0.781, 5.409, 17.056], [-6.575, 4.738, 17.016], [-9.906, 8.07, 17.039], [-1.053, 1.227, 17.728], [-4.413, 4.589, 17.697], [-7.741, 7.912, 17.698], [0.949, 3.236, 17.724], [-2.407, 6.59, 17.699], [-5.736, 9.92, 17.7], [-10.923, 9.087, 18.395], [-2.235, 4.413, 18.384], [-5.586, 7.763, 18.354], [-8.916, 11.095, 18.393], [-0.23, 6.42, 18.38], [-7.592, 5.757, 18.362], [-0.918, 3.098, 18.696], [-4.274, 6.455, 18.675], [-7.601, 9.78, 18.687], [1.087, 5.105, 18.696], [-6.279, 4.446, 18.675], [-9.605, 7.772, 18.686], [-0.244, 0.416, 19.363], [-3.603, 3.775, 19.343], [-6.939, 7.113, 19.344], [1.761, 2.424, 19.361], [-1.595, 5.781, 19.344], [-4.936, 9.118, 19.344], [-1.564, 1.737, 19.668], [-4.918, 5.092, 19.656], [-8.251, 8.424, 19.668], [0.442, 3.743, 19.668], [-2.913, 7.097, 19.657], [-6.247, 10.43, 19.668], [-1.735, 3.913, 20.328], [-5.076, 7.255, 20.327], [-8.406, 10.584, 20.335], [0.272, 5.92, 20.328], [-7.082, 5.249, 20.327], [-10.41, 8.577, 20.332], [-0.553, 0.724, 21.001], [-3.905, 4.076, 20.99], [-7.237, 7.409, 20.999], [1.452, 2.731, 21.0], [-1.9, 6.081, 20.99], [-5.233, 9.414, 20.999], [-1.868, 2.043, 21.305], [-5.215, 5.39, 21.304], [-8.543, 8.72, 21.321], [0.135, 4.049, 21.304], [-3.211, 7.393, 21.306], [-6.542, 10.724, 21.32], [0.813, 1.366, 21.974], [-2.547, 4.726, 21.966], [-5.878, 8.056, 21.982], [2.816, 3.374, 21.975], [-0.542, 6.733, 21.966], [-7.886, 6.054, 21.983], [-1.23, 3.408, 22.268], [-4.567, 6.743, 22.296], [-7.906, 10.083, 22.303], [0.775, 5.413, 22.263], [-6.573, 4.738, 22.283], [-9.909, 8.075, 22.292], [-1.052, 1.226, 22.945], [-4.412, 4.585, 22.945], [-7.737, 7.916, 22.969], [0.949, 3.233, 22.941], [-2.407, 6.589, 22.945], [-5.739, 9.917, 22.965], [-10.926, 9.091, 23.625], [-2.245, 4.423, 23.608], [-5.583, 7.758, 23.641], [-8.921, 11.098, 23.628], [-0.239, 6.425, 23.603], [-7.593, 5.758, 23.638], [-0.926, 3.107, 23.909], [-4.272, 6.449, 23.956], [-7.612, 9.792, 23.964], [1.084, 5.106, 23.897], [-6.278, 4.444, 23.934], [-9.608, 7.776, 23.941], [-0.253, 0.42, 24.607], [-3.611, 3.781, 24.596], [-6.937, 7.118, 24.638], [1.753, 2.437, 24.604], [-1.598, 5.784, 24.602], [-4.94, 9.114, 24.632]]}, "structure_relaxed_in_r2scan": {"lattice_angstrom": [[4.012, 4.012, 0.0], [-12.035, 8.024, 0.0], [5.481, -1.924, 40.531]], "species": ["B", "B", "B", "B", "B", "B", "Fe", "Fe", "Fe", "Fe", "Fe", "Fe", "B", "B", "B", "B", "B", "B", "B", "B", "B", "B", "B", "B", "B", "B", "B", "B", "B", "B", "B", "B", "B", "B", "B", "B", "Fe", "Fe", "Fe", "Fe", "Fe", "Fe", "P", "P", "P", "Fe", "P", "P", "In", "In", "In", "In", "In", "P", "P", "P", "P", "P", "Al", "Al", "Al", "Al", "Al", "P", "P", "P", "P", "P", "In", "In", "In", "In", "In", "P", "P", "P", "P", "P", "Al", "Al", "Al", "Al", "Al", "P", "P", "P", "P", "P", "In", "In", "In", "In", "In", "P", "P", "P", "P", "P", "Al", "Al", "Al", "Al", "Al", "P", "P", "P", "P", "P", "In", "In", "In", "In", "In", "P", "P", "P", "P", "P", "Al", "Al", "Al", "Al", "P", "Al", "P", "Fe", "Fe", "P", "P", "P", "Fe", "Fe", "Fe", "Fe", "Fe", "Fe", "B", "B", "B", "B", "B", "B", "B", "B", "B", "B", "B", "B", "B", "B", "B", "B", "B", "B", "B", "B", "B", "B", "B", "B", "Fe", "Fe", "Fe", "Fe", "Fe", "Fe", "B", "B", "B", "B", "B", "B", "B", "B", "B", "B", "B", "B", "B", "B", "B", "B", "B", "B", "B", "B", "B", "B", "B", "B", "Fe", "Fe", "Fe", "Fe", "Fe", "Fe", "B", "B", "B", "B", "B", "B", "B", "B", "B", "B", "B", "B", "B", "B", "B", "B", "B", "B", "B", "B", "B", "B", "B", "B", "Fe", "Fe", "Fe", "Fe", "Fe", "Fe", "B", "B", "B", "B", "B", "B", "B", "B", "B", "B", "B", "B", "B", "B", "B", "B", "B", "B", "B", "B", "B", "B", "B", "B", "Fe", "Fe", "Fe", "Fe", "Fe", "Fe", "B", "B", "B", "B", "B", "B", "B", "B", "B", "B", "B", "B", "B", "B", "B", "B", "B", "B"], "cartesian_positions_angstrom": [[-3.02, 7.695, -15.685], [-5.036, 5.694, -15.673], [-8.366, 9.023, -15.649], [0.326, 4.337, -15.609], [-10.38, 7.017, -15.639], [-1.676, 2.34, -15.621], [-5.156, 7.853, -15.006], [-7.201, 5.822, -15.013], [0.143, 6.546, -14.974], [-8.517, 11.194, -14.958], [-1.884, 4.547, -14.933], [-10.546, 9.17, -14.927], [-3.979, 4.669, -14.297], [1.352, 3.278, -14.258], [-5.29, 9.958, -14.284], [-7.29, 7.937, -14.287], [-1.987, 6.632, -14.284], [-0.625, 1.302, -14.252], [-3.293, 7.968, -14.039], [-5.338, 5.988, -14.029], [0.053, 4.668, -13.933], [-1.997, 2.624, -13.95], [-10.661, 7.268, -13.955], [-8.624, 9.3, -13.962], [-4.68, 3.334, -13.315], [2.677, 3.964, -13.256], [-5.944, 8.573, -13.258], [-7.93, 6.587, -13.201], [-2.649, 5.322, -13.143], [0.782, 1.88, -13.105], [-4.59, 7.255, -13.071], [-6.667, 5.307, -13.037], [-1.313, 3.973, -13.027], [0.667, 6.022, -12.99], [-9.961, 8.601, -12.96], [-7.964, 10.62, -12.955], [-7.802, 8.533, -12.463], [-4.621, 5.223, -12.439], [0.781, 3.766, -12.382], [-5.901, 10.446, -12.413], [-2.541, 7.267, -12.424], [-1.157, 1.904, -12.379], [-5.068, 8.374, -11.483], [-4.288, 3.212, -11.484], [3.147, 3.791, -11.434], [-7.558, 5.889, -11.441], [-1.043, 3.874, -11.167], [-9.442, 8.24, -11.105], [-2.172, 6.019, -10.015], [-5.598, 6.082, -9.972], [-2.176, 1.859, -9.85], [-6.317, 10.092, -9.789], [1.712, 2.217, -9.849], [-8.004, 6.024, -8.547], [-0.139, 5.979, -8.282], [-3.924, 6.007, -8.165], [-0.164, 2.003, -8.209], [-8.237, 10.066, -8.221], [-4.005, 8.121, -7.053], [-8.03, 7.972, -7.078], [-4.025, 3.955, -6.958], [-0.056, 4.018, -6.944], [-0.005, -0.002, -6.924], [-10.004, 8.01, -5.702], [-2.029, 8.035, -5.7], [-6.023, 8.03, -5.746], [1.974, 4.014, -5.68], [-2.04, 4.008, -5.66], [-6.018, 10.03, -4.14], [-2.006, 6.018, -4.14], [-6.018, 6.018, -4.14], [2.006, 2.006, -4.14], [-2.006, 2.006, -4.14], [-8.024, 6.018, -2.588], [0.0, 6.018, -2.588], [-4.012, 6.018, -2.588], [-8.024, 10.03, -2.588], [0.0, 2.006, -2.588], [-8.024, 8.024, -1.294], [-4.012, 4.012, -1.294], [-4.012, 8.024, -1.294], [0.0, 0.0, -1.294], [0.0, 4.012, -1.294], [-10.03, 8.024, 0.0], [-2.006, 8.024, 0.0], [-6.018, 8.024, 0.0], [2.006, 4.012, 0.0], [-2.006, 4.012, 0.0], [-6.018, 10.03, 1.552], [-2.006, 6.018, 1.552], [-6.018, 6.018, 1.552], [2.006, 2.006, 1.552], [-2.006, 2.006, 1.552], [-8.024, 6.018, 3.104], [0.0, 6.018, 3.104], [-4.012, 6.018, 3.104], [-8.024, 10.03, 3.104], [0.0, 2.006, 3.104], [-8.024, 8.024, 4.398], [-4.012, 4.012, 4.398], [-4.012, 8.024, 4.398], [0.0, 0.0, 4.398], [0.0, 4.012, 4.398], [-10.033, 8.031, 5.68], [-2.01, 8.017, 5.72], [-6.021, 8.024, 5.706], [2.002, 4.037, 5.652], [-2.01, 4.006, 5.716], [-9.952, 10.075, 7.181], [-5.95, 10.051, 7.254], [-2.084, 1.976, 7.25], [-2.099, 6.009, 7.284], [-6.125, 6.024, 7.296], [0.035, 1.934, 8.636], [-4.073, 5.787, 8.85], [-8.078, 5.857, 8.858], [-8.036, 10.051, 8.844], [-0.062, 5.889, 8.879], [-7.843, 7.913, 9.864], [-0.089, 3.816, 9.998], [-11.647, 8.108, 10.024], [-4.232, 3.854, 10.153], [2.102, 4.116, 10.771], [-4.226, 6.707, 11.065], [-5.862, 8.361, 10.939], [0.635, 5.877, 11.44], [-8.622, 10.416, 11.456], [-6.507, 4.692, 11.521], [-9.796, 8.534, 11.52], [-1.76, 3.295, 11.573], [-7.706, 7.982, 12.468], [-4.351, 4.429, 12.508], [-5.781, 9.911, 12.508], [1.039, 3.231, 12.54], [-1.009, 1.24, 12.534], [-2.236, 6.577, 12.543], [-7.598, 5.793, 13.016], [-5.536, 7.751, 13.024], [-2.254, 4.471, 13.124], [1.054, 1.18, 13.118], [-0.231, 6.435, 13.136], [3.056, 3.167, 13.198], [-7.693, 9.91, 13.226], [-4.271, 6.504, 13.269], [1.05, 5.175, 13.296], [-0.889, 3.112, 13.351], [-9.633, 7.8, 13.33], [-6.217, 4.42, 13.403], [-6.921, 7.135, 14.0], [-4.908, 9.125, 14.005], [-0.236, 0.462, 14.111], [-1.559, 5.756, 14.112], [-3.56, 3.785, 14.126], [1.738, 2.477, 14.138], [0.409, 3.825, 14.378], [-2.924, 7.084, 14.377], [-6.303, 10.492, 14.353], [-4.877, 5.15, 14.369], [-8.277, 8.494, 14.352], [-1.588, 1.788, 14.405], [-5.108, 7.281, 15.086], [-7.059, 5.291, 15.049], [-10.396, 8.637, 15.076], [0.314, 5.915, 15.092], [-1.692, 3.896, 15.083], [-8.415, 10.591, 15.095], [-7.222, 7.42, 15.706], [-5.211, 9.424, 15.705], [-1.883, 6.091, 15.755], [-0.526, 0.739, 15.768], [-3.881, 4.092, 15.76], [1.477, 2.738, 15.794], [-1.847, 2.05, 16.052], [-5.203, 5.418, 16.021], [-8.515, 8.727, 16.011], [0.16, 4.061, 16.043], [-3.209, 7.414, 16.013], [-6.522, 10.732, 16.001], [0.834, 1.375, 16.73], [-2.524, 4.737, 16.717], [-5.872, 8.081, 16.7], [2.839, 3.392, 16.73], [-0.524, 6.743, 16.712], [-7.873, 6.068, 16.692], [-1.205, 3.414, 17.04], [-4.546, 6.76, 17.018], [-7.868, 10.084, 17.023], [0.801, 5.423, 17.042], [-6.555, 4.747, 17.011], [-9.879, 8.07, 17.017], [-1.031, 1.241, 17.71], [-4.412, 4.614, 17.688], [-7.737, 7.936, 17.689], [0.96, 3.251, 17.708], [-2.396, 6.614, 17.694], [-5.728, 9.942, 17.692], [-10.9, 9.096, 18.378], [-2.212, 4.418, 18.358], [-5.571, 7.776, 18.361], [-8.894, 11.107, 18.378], [-0.201, 6.428, 18.359], [-7.572, 5.77, 18.353], [-0.879, 3.089, 18.684], [-4.242, 6.449, 18.672], [-7.57, 9.776, 18.675], [1.128, 5.095, 18.681], [-6.246, 4.444, 18.671], [-9.571, 7.77, 18.674], [-0.21, 0.414, 19.346], [-3.565, 3.767, 19.322], [-6.911, 7.108, 19.334], [1.797, 2.417, 19.341], [-1.558, 5.775, 19.32], [-4.908, 9.123, 19.333], [-1.532, 1.735, 19.66], [-4.891, 5.092, 19.659], [-8.222, 8.426, 19.671], [0.473, 3.744, 19.658], [-2.889, 7.103, 19.654], [-6.226, 10.438, 19.67], [-1.722, 3.935, 20.312], [-5.054, 7.27, 20.32], [-8.382, 10.593, 20.32], [0.284, 5.932, 20.315], [-7.076, 5.256, 20.321], [-10.383, 8.578, 20.318], [-0.547, 0.744, 20.979], [-3.899, 4.102, 20.962], [-7.226, 7.431, 20.98], [1.464, 2.755, 20.976], [-1.888, 6.096, 20.963], [-5.223, 9.43, 20.986], [-1.873, 2.075, 21.293], [-5.218, 5.419, 21.299], [-8.546, 8.754, 21.322], [0.136, 4.078, 21.292], [-3.208, 7.417, 21.301], [-6.547, 10.754, 21.323], [0.814, 1.396, 21.955], [-2.552, 4.754, 21.95], [-5.882, 8.086, 21.97], [2.815, 3.404, 21.959], [-0.538, 6.756, 21.947], [-7.882, 6.077, 21.971], [-1.214, 3.421, 22.25], [-4.557, 6.758, 22.285], [-7.903, 10.106, 22.303], [0.794, 5.426, 22.25], [-6.556, 4.752, 22.274], [-9.896, 8.096, 22.289], [-1.03, 1.242, 22.928], [-4.393, 4.572, 22.934], [-7.716, 7.902, 22.963], [0.96, 3.245, 22.925], [-2.368, 6.592, 22.928], [-5.701, 9.93, 22.96], [-10.907, 9.108, 23.605], [-2.226, 4.438, 23.59], [-5.56, 7.768, 23.621], [-8.894, 11.104, 23.603], [-0.223, 6.438, 23.593], [-7.575, 5.763, 23.626], [-0.906, 3.116, 23.893], [-4.244, 6.449, 23.939], [-7.58, 9.791, 23.96], [1.106, 5.115, 23.89], [-6.256, 4.445, 23.933], [-9.586, 7.78, 23.944], [-0.231, 0.43, 24.596], [-3.583, 3.786, 24.591], [-6.911, 7.119, 24.63], [1.774, 2.451, 24.594], [-1.574, 5.782, 24.598], [-4.912, 9.108, 24.634]]}}], "notes_on_the_results": {"notes": ["in cells 1, 2 and 3 the two interfaces together are rich in the semiconductor's anions, as the search could choose among a face's endings and add atoms; a real contact with fewer to draw on could have another barrier", "the search could add or remove atoms at the chemical potentials given, as if from a reservoir, and the interface energy includes what that gained; had the two crystals been their only source, with pure elements left over or the alloy's proportions shifted, the same cells would give 2.15 J/m², or less if those elements reacted in turn", "along (001) this ordered alloy is a stack of pure planes, and the search tried only three of each face's four endings, so which parent compound's layer meets the contact, and a surplus of up to a plane, may come from that limit or from only a slight preference"]}, "run_times": ["structure search with the learned potential PET-MAD, 5 runs (175 to 275 atoms): 1,371 to 1,986 s each on 16 vCPUs (AMD EPYC, Intel Xeon).", "r²SCAN relaxation in our DFT code, 3 runs (260 to 275 atoms): 327 to 720 s each on 16 vCPUs (AMD EPYC).", "r²SCAN single point in our DFT code (275 atoms): 919 s on 60 vCPUs (Intel Xeon).", "r²SCAN single point in our DFT code (260 atoms): 155 s on 60 vCPUs (Intel Xeon).", "r²SCAN single point in our DFT code (274 atoms): 302 s on 16 vCPUs (AMD EPYC)."]}